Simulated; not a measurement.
{"formula": "ReSbO6", "space_group": "P2_1/m", "property": "relaxed structure and formation energy", "method": {"name": "r²SCAN", "program": "our DFT code", "known_error": "On oxides and halides in our tests, it missed measured formation enthalpies by 0.07 eV per atom and volumes by 1% on average. Its competing phases and elements may have used any of our builds. Put on one zero, their energies agreed within 0.13 meV per atom in nine of ten, but about one magnetic run in fifty ended in another state."}, "notes": ["A learned potential took the relaxation's first steps, and DFT finished it. No distortion of lower symmetry was looked for, except any that an order of spins or orbitals brings, so the crystal may be unstable against one.", "The values with spin–orbit coupling rest on a further run, with no atom moved. All the others leave it out. In our tests on six compounds, our DFT code and VASP differed by 0.01 eV per atom on average in the coupling's effect on the formation energy.", "The hull is built from a list of measured and predicted phases of these elements, in the same method. Most of those were relaxed by a learned potential and then loosely by DFT, which in a few left the potential's cell as it was.", "In our tests the cohesive energies of 22 transition metals missed by 0.4 eV per atom on average, and a compound carries its elements' errors in proportion.", "A label such as O1 counts that element's sites, in the structure's order.", "The formation energy is relative to hcp Re, rhombohedral Sb and O₂ molecules.", "Our list of phases has no other structure of this formula, so none was compared.", "The relaxed crystal is itself among the listed phases, one from the Materials Project.", "The gap in r²SCAN is typically 20 to 30% too narrow, by our tests."], "values": {"formation_energy_eV_per_atom": -1.501, "energy_above_hull_meV_per_atom": 40, "cohesive_energy_eV_per_atom": 4.89, "band_gap_eV": 2.08, "gap_is_direct": false, "least_direct_gap_eV": 2.13, "density_g_per_cm3": 6.82, "volume_Å3_per_atom": 12.3, "magnetic_order": "none", "formation_energy_with_spin_orbit_eV_per_atom": -1.487, "band_gap_with_spin_orbit_eV": 2.02, "least_direct_gap_with_spin_orbit_eV": 2.07, "dimensions_of_bonding": 3, "is_polar": false, "nearest_neighbours_Å": {"Re–O": 1.84, "Sb–O": 1.92}, "neighbours": {"Re": "6 O (4 at 1.84 and 2 at 1.88 Å) [ReO₆ octahedron]", "Sb": "6 O (2 at 1.92, 2 at 1.98 and 2 at 1.99 Å) [SbO₆ octahedron]", "O1": "2 Re at 1.88 Å (149° apart)", "O2": "2 Sb at 1.92 Å (142° apart)", "O3": "1 Re at 1.84 Å and 1 Sb at 1.99 Å (Re–O–Sb 149°)", "O4": "1 Re at 1.84 Å and 1 Sb at 1.98 Å (Re–O–Sb 148°)"}, "shortest_distances_of_other_pairs_Å": {"Re–Re": 3.63, "Sb–Sb": 3.63, "Re–Sb": 3.68}, "lowest_mixture_of_other_formulas": [{"formula": "Re2O7", "space_group": "P2_12_12_1", "share_of_atoms": 0.562, "formation_energy_eV_per_atom": -1.64, "structure_is_from": "the Materials Project"}, {"formula": "Sb2O5", "space_group": "C2/c", "share_of_atoms": 0.438, "formation_energy_eV_per_atom": -1.415}], "energy_above_that_mixture_meV_per_atom": 40}, "structure": {"cell": {"a": 5.112, "b": 7.26, "c": 5.303, "beta": 90.03}, "sites": [["Re", "2a", 0, 0, 0], ["Sb", "2d", 0.5, 0, 0.5], ["O", "2e", 0.0964, 0.25, 0.9831], ["O", "2e", 0.3792, 0.25, 0.4782], ["O", "4f", 0.1886, 0.5512, 0.7133], ["O", "4f", 0.2917, 0.5519, 0.1924]], "relaxed_in": "r²SCAN", "before_relaxation": {"source": "a calculated one from the Materials Project", "space_group": "P2_1/m", "cell": {"a": 5.216, "b": 7.382, "c": 5.364, "beta": 90.02}, "sites": [["Re", "2a", 0, 0, 0], ["Sb", "2d", 0.5, 0, 0.5], ["O", "2e", 0.0853, 0.25, 0.9837], ["O", "2e", 0.38, 0.25, 0.477], ["O", "4f", 0.1893, 0.5498, 0.7124], ["O", "4f", 0.2927, 0.5496, 0.1909]]}}, "notes_on_the_results": {"notes": ["Through its 6 O, Re shares corners with 2 Re (Re–O–Re 149°) and 4 Sb. Through its 6 O, Sb shares corners with 4 Re and 2 Sb (Sb–O–Sb 142°).", "No moments survive from a start with parallel spins.", "The band gap is indirect, from a point near k = (0.03, 0.18, −0.02) to the zone-boundary point k = (0.5, 0, 0). The least direct gap lies at the zone-boundary point k = (0.5, 0, 0). Here k is in the reciprocal axes of the conventional cell."]}, "run_times": {"relaxation_and_ground_state": ["The learned potential PET-MAD, first guess at the structure, which DFT may not use (16 atoms): 12 s on 4 vCPUs (Intel Xeon).", "Our DFT code, r²SCAN single point, 3 runs (16 atoms): from 4 s (36 k-points) to 17 s (200 k-points) on 4 vCPUs, summing to 32 s.", "Our DFT code, r²SCAN relaxation (16 atoms, 54 k-points, 6 steps): 15 s on 4 vCPUs (Intel Xeon 6975P-C).", "Our DFT code, r²SCAN single point with band energies, 3 runs (16 atoms, 54 k-points): from 6 s (bands at 21 k-points) to 14 s (bands at 87 k-points) on 4 vCPUs, summing to 30 s.", "Our DFT code, r²SCAN+SOC single point with band energies (16 atoms, 36 k-points, bands at 14 k-points): 22 s on 4 vCPUs (Intel Xeon 6975P-C).", "Together these used 7.4 vCPU-minutes."]}}